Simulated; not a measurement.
{"formula": "ScTaO4", "space_group": "Pnc2", "property": "surface energy and band edges", "of": {"face": "(0 1 0)", "termination": "O, with O at 0.24 Å and ScTa at 1.25 Å beneath it as cut"}, "method": {"name": "r²SCAN on a slab, with HSE06 for the band edges that are marked so", "program": "dft", "known_error": "In our tests on ten faces, ionisation energies were on average 0.4 eV off in HSE06 and 0.8 in r²SCAN, and up to 1.1 and 1.7 too low (MgO), and seven faces' affinities 0.3 and 0.4 eV off on average, and up to 0.9 and 1.2; the surface energy is untested."}, "notes": ["The band edges are the crystal's own, and leave out the face's states in the gap.", "The cut isn't flat, but goes round some atoms.", "The cut breaks 13.7 Sc–O (2.07 to 2.13 Å) and 6.8 Ta–O (2.16 Å) bonds per nm², for the two new faces together.", "The slab is bare and stoichiometric. A learned potential (PET-OMat) chose its cut and starting positions, from which r²SCAN relaxed it, with its middle held. A reconstruction may have been missed.", "The values leave out spin–orbit coupling.", "The remaining notes are on the crystal's structure and ground state.", "In a wide-gap oxide of Ti, V, Nb, Ta, Mo or W, the gap in r²SCAN is typically 0 to 15% below the measured edge of absorption, by our tests."], "values": {"surface_energy_J_per_m2": 1.8, "ionisation_energy_eV": 8.94, "electron_affinity_eV": 4.79, "ionisation_energy_hse06_eV": 9.76, "electron_affinity_hse06_eV": 4.49, "gap_at_face_eV": 3.53, "filled_surface_states_above_valence_top_eV": 0.62, "tensile_surface_stress_averaged_over_directions_N_per_m": 2.6, "outer_atoms_move_out_from_slab_middle_A": {"O": 0.06}}, "structure": {"cell": {"a": 5.141, "b": 4.781, "c": 5.686}, "sites": [["Sc", "2a", 0, 0, 0], ["Ta", "2b", 0.5, 0, 0.354], ["O", "4c", 0.1862, 0.212, 0.2857], ["O", "4c", 0.342, 0.738, 0.5638]], "relaxed_in": "r²SCAN", "starting_structure": "a calculated one from the Alexandria database", "slab": {"atoms": 60, "thickness_A": 23.9, "surface_cell": {"a": 5.14, "b": 5.69, "gamma": 90.0}}}, "ground_state": {"method": "r²SCAN", "program": "dft", "energy_above_hull_meV_per_atom": 17, "magnetic_order": "none"}, "notes_on_the_results": {"notes": ["Another cut of this face gives 1.85 J/m².", "The remaining notes are on the crystal's structure and ground state.", "The crystal lies 17 meV per atom above another structure of this formula, one from the Materials Project in space group P2/c."]}, "run_times": {"this_property": ["The learned potential PET-OMat, first guess at the structure, which DFT may not use (12 atoms): 8 s on 4 vCPUs (AMD EPYC).", "The learned potential PET-OMat, screening and relaxations of candidate slabs, 5 runs (at most 128 atoms): from 88 s (1 face) to 9.3 min (13 faces) on 16 vCPUs, summing to 20 min.", "r²SCAN single point, 10 runs: from 12 s (36 atoms, 16 k-points, cell with vacuum) to 2.4 min (60 atoms, 96 k-points, cell with vacuum) on 16 vCPUs (AMD EPYC), summing to 6.1 min.", "r²SCAN single point, 7 runs: from 10 s (12 atoms, 100 k-points) to 30 s (36 atoms, 9 k-points, cell with vacuum) on 4 vCPUs (AMD EPYC), summing to 1.9 min.", "r²SCAN relaxation in a fixed cell, 4 runs (12 k-points, cell with vacuum): from 15 s (36 atoms, 5 steps) to 37 s (60 atoms, 9 steps) on 16 vCPUs (AMD EPYC), summing to 99 s.", "r²SCAN single point with band energies, 2 runs (60 atoms, 16 k-points, bands at 38 k-points, cell with vacuum): 52 to 53 s each on 16 vCPUs (AMD EPYC).", "r²SCAN single point with band energies, 2 runs (12 atoms, bands at 1 k-point): 7 s (36 k-points) and 8 s (54 k-points) on 4 vCPUs (AMD EPYC).", "HSE06 single point with band energies (12 atoms, 36 k-points, bands at 1 k-point): 12 s on 16 vCPUs (AMD EPYC).", "HSE06 single point, 2 runs (36 atoms, 9 k-points, cell with vacuum): 35 to 38 s each on 16 vCPUs (AMD EPYC).", "Together these used 8.4 vCPU-hours.", "These runs were for 6 cuts of its faces together."]}}